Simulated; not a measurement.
{"film": "amorphous Ga–Zn oxide (Ga:Zn = 2:1)", "defect": "one added H", "method": "Plane-wave PAW DFT in VASP 6.6.1, with the potentials In_d, Ga_d_GW, Zn, O and H, at 450 eV, in a periodic amorphous cell of about 72 metal atoms, made self-consistent at the one k-point (¼, ¼, ¼). Each run begins with a rough one in PBEsol, which in a charged cell gives a BRMIX warning, as it starts from neutral atoms. Every run is a single point at a structure that r²SCAN relaxed in our DFT code, in a cell that a learned potential had quenched. A defect's structure is a minimum from a search about one site. It needn't be the lowest there, nor its charge the stable one. The cell has one defect for about 100 O, and a uniform background cancels any charge. Its O are matched to the perfect film's by the least movement, which also names any vacant site, and a distance from the defect is from the nearest of that site and its H. r²SCAN and LAK are meta-GGAs, and HSE06 is a screened hybrid. A shift is a core electron's binding energy, as XPS sees it, less its element's mean in the perfect cell. An initial-state shift has no hole, and is that of the depth of r²SCAN's 1s level, for the metals too. A shift with the hole comes from the cost in total energy of taking an electron from one atom's O 1s, In 3d, Ga 2p or Zn 2p shell and out of the cell, while the valence electrons relax, without spin, and the atoms and the other core electrons are held. That cost less the 1s level's depth is set against its mean over eight O, or two atoms of that metal, drawn at random from the perfect cell, and the difference is added to the initial-state shift. A defect's cell is aligned with the perfect one on the levels of the half of the atoms that lie furthest from the defect. The atoms described are any hydroxyl's O, the nearest metal to any H on metal and, where electrons are trapped, the nearby metal or pair of metals whose spheres gain most s electrons in r²SCAN. Beside an H, those must also match the metals that hold the electrons in our DFT code. If that leaves no O or no metal, the most changed one is added, which is that within 4 Å whose 1s level the defect moves most, up or down. In, Ga and Zn count as bonded to O within 2.65, 2.35 and 2.5 Å, and to H within 2.45, 2.2 and 2.25, and H to O within 1.3.", "film's_making": "The film is modelled by 8 cubic, periodic and stoichiometric cells of 168 atoms, with no surface and no hydrogen of their own. A learned potential cooled each from a melt, at 10 K/ps from 1,900 to 700 K, at no pressure. r²SCAN relaxed the cells to zero pressure, though a cube keeps a shear stress of about 1 GPa, and aged them: it put a vacancy (neutral, and +2) or a proton at each O, or a hydride beside each metal atom, relaxed, undid that and relaxed again, and kept any form that was over 0.04 eV lower with no O–O or metal–metal bond. A wider search can still find lower ones. A sputtered or ALD film isn't made so, and its structure may differ.", "known_errors": "An initial-state shift can have the wrong sign beside a defect: in our first 450 or so defects, r²SCAN's hole added 0.4 to 1.0 eV at a hydroxyl, and took 0.3 to 1.0 eV from a metal with trapped electrons, 0.2 ± 0.1 from a hydride's metal and 0.1 ± 0.2 from an O beside a vacancy. Beside a charged defect that was alone, with no free carriers, the shifts would be roughly 0.2 eV higher for each positive charge and lower for each negative one, which can be 100% of them, and that isn't added. The few drawn atoms leave the zero of the shifts with a hole unsure by about 0.04 eV, or 8% of a shift of 0.5 eV. In five defects' cells, a cutoff of 600 eV or four k-points moved r²SCAN's shifts by at most 0.01 eV, or 2% of their mean size. Between gases, such shifts were within about 5% of those of PySCF with all electrons, though each metal had only two or three gases. No larger cell was tried, and no second code has repeated a film.", "lab_check": "Against hydroxyls' measured O 1s shifts in eight crystalline hydroxides and oxyhydroxides, r²SCAN's were 14% (0.16 eV) off on average, mostly too small, which passes our bar of 25%. LAK's and HSE06's were 12% off. In amorphous InGaZnO₄, ZnGa₂O₄ and ZnAl₂O₄, seven separations of O 1s from a metal's line, less the same in that metal's own oxide, were 92% (0.23 eV) off in r²SCAN, which misses that bar, though the sources themselves scatter by 0.1 to 0.3 eV. The shifts of metal–metal bonds in GaSe and InSe had the right sign and were 33% too small, but are too few for a test. No shift at a vacancy or a hydride was checked.", "series": "XPS shifts: added H atoms in amorphous Ga–Zn oxide (Ga:Zn = 2:1)", "cell": {"name": "cell 2, site 149", "atoms_with_no_defect": "Ga48 Zn24 O96", "side_Å": 12.77, "film's_density_g/cm³": 5.08}, "charge": "−1", "hydrogen_is": "a hydroxyl", "atoms_within_4_Å_of_the_defect_or_described_below,_by_their_numbers_in_this_cell,_xyz_in_Å": "H 168: 0.00 0.00 0.00; O 115: 0.89 0.40 -0.09; O 153: -1.78 -0.70 -0.12; Ga 25: 1.83 1.07 1.36; Ga 23: 1.56 0.37 -1.95; O 127: -0.30 0.32 -2.53; Zn 62: -2.59 0.83 1.05; O 144: -0.02 -1.43 2.58; Ga 42: -2.40 -0.33 -1.84; O 75: 1.25 -1.66 -2.32; O 149: 0.62 1.56 2.71; Ga 35: -2.05 -2.48 0.39; Zn 49: 1.77 -1.86 2.23; O 108: -2.04 0.49 2.79; O 98: -2.84 1.98 -0.47; Ga 15: -0.34 0.12 3.55; O 95: 2.70 -0.19 2.37; O 103: 1.88 -3.12 0.55; Ga 3: -0.12 -1.34 -3.54; O 73: 3.00 2.28 0.71; Ga 14: 2.11 -2.95 -1.36; O 164: -1.83 -1.83 -2.90; Ga 43: -0.92 1.85 -3.31; O 91: -1.14 -3.79 -0.48; O 161: 1.64 2.02 -3.03; Ga 31: 3.96 0.24 -1.85", "about_this_form": ["Its H is bonded as at charge +1, and metals nearby trap the two further electrons. Except in Ga-rich films with no In, such forms nearly always lie over their site's form at +1 in HSE06, even with the Fermi level at the conduction edge.", "The film doesn't go back once this defect is undone, so its changes include a lasting rearrangement."], "atoms": [{"line": "O 1s of atom 115", "is": "a hydroxyl's O", "neighbours_(and_how_many_O_each_metal_has)": "Ga at 1.85 Å (4 O), Ga at 1.97 Å (4 O); H at 0.984 Å", "from_the_defect_Å": 0.98, "in_the_perfect_film": "Ga at 1.81 Å (4 O), Ga at 1.82 Å (4 O), Zn at 2.07 Å (4 O)", "moved_from_there_Å": 0.49, "initial-state_shift_in_r²SCAN_eV": 0.93, "of_which_the_change_from_the_perfect_film_eV": 0.62, "shift_with_the_hole_eV": {"r²SCAN": 1.53, "LAK": 1.65, "HSE06": 1.56}}, {"line": "Ga 2p of atom 31", "is": "a metal with a share of the trapped electrons", "neighbours": "O at 1.88, 1.89 and 1.92 Å; nearest metal Ga at 2.41 Å", "from_the_defect_Å": 4.38, "in_the_perfect_film": "O at 1.82, 1.84, 1.87 and 1.91 Å; nearest metal Ga at 2.84 Å", "moved_from_there_Å": 0.17, "s_electrons_gained_in_r²SCAN": 0.1, "initial-state_shift_in_r²SCAN_eV": -0.3, "of_which_the_change_from_the_perfect_film_eV": -0.6, "shift_with_the_hole_eV": {"r²SCAN": -0.79, "LAK": -0.81, "HSE06": -0.86}}, {"line": "Ga 2p of atom 23", "is": "a metal with a share of the trapped electrons", "neighbours": "O at 1.94, 1.97, 1.97 and 2.09 Å; nearest metal Ga at 2.41 Å", "from_the_defect_Å": 2.52, "in_the_perfect_film": "O at 1.81, 1.87, 1.89 and 1.91 Å; nearest metal Ga at 2.83 Å", "moved_from_there_Å": 0.58, "s_electrons_gained_in_r²SCAN": 0.09, "initial-state_shift_in_r²SCAN_eV": 0.02, "of_which_the_change_from_the_perfect_film_eV": -0.38, "shift_with_the_hole_eV": {"r²SCAN": -0.42, "LAK": -0.41, "HSE06": -0.46}}], "other_atoms_within_4_Å": {"columns": "the atom (and its neighbours), its distance from the defect in Å, its initial-state shift in r²SCAN, and the change in that from the perfect film, in eV", "rows": ["O 153 (Ga2Zn) 1.91 0.20 0.37", "Ga 25 (4 O) 2.52 0.04 0.05", "O 127 (Ga4, was Ga3) 2.56 0.22 -0.22", "Zn 62 (4 O) 2.91 0.31 0.52", "O 144 (Ga2Zn) 2.95 -0.34 0.06", "Ga 42 (5 O, was 4 O) 3.04 0.36 0.09", "O 75 (Ga3) 3.11 0.14 -0.71", "O 149 (Ga3) 3.19 0.17 0.10", "Ga 35 (4 O) 3.25 -0.36 -0.02", "Zn 49 (4 O) 3.40 0.49 0.03", "O 108 (Ga2Zn) 3.49 -0.76 0.19", "O 98 (GaZn2) 3.49 -0.11 -0.02", "Ga 15 (5 O) 3.57 -0.28 0.14", "O 95 (Ga2Zn) 3.60 -0.11 -0.07", "O 103 (Ga2Zn2) 3.69 0.94 0.01", "Ga 3 (4 O) 3.78 0.45 -0.20", "O 73 (Ga2Zn) 3.83 -0.04 -0.25", "Ga 14 (4 O) 3.87 0.29 -0.12", "O 164 (Ga3) 3.89 0.58 0.01", "Ga 43 (4 O) 3.90 0.10 -0.03", "O 91 (GaZn2) 3.99 -0.23 -0.03", "O 161 (GaZn2, was Ga2Zn2) 3.99 -0.47 -1.17"]}, "initial-state_shifts_in_r²SCAN_of_the_cell's_95_O_other_than_a_hydroxyl's": {"mean_change_from_the_perfect_film_of_the_13_within_4_Å_eV": -0.13, "greatest_eV": {"here": 0.94, "at_the_same_sites_in_the_perfect_film": 0.93}, "number_over_+0.8_eV": {"here": 3, "at_the_same_sites_in_the_perfect_film": 3}}, "rough_addition_to_the_shifts_beside_the_defect_if_it_were_alone,_with_no_background_or_free_carriers,_as_a_point_charge_in_the_film's_calculated_static_permittivity_eV": -0.26, "mean_seconds_for_one_hole_on_16_vCPUs,_with_the_last_two_starting_from_r²SCAN's_orbitals": {"the start in PBEsol": 265, "r²SCAN": 278, "LAK": 335, "HSE06": 2723}, "run_times": ["r²SCAN ground state, with core levels and field gradients, in VASP, 2 runs (168 to 169 atoms): 451 to 556 s each on 16 vCPUs (Intel Xeon).", "single points with a core hole in r²SCAN, then LAK, then HSE06, in VASP, 3 runs (169 atoms): 3,175 to 4,195 s each on 16 vCPUs (Intel Xeon).", "LAK ground state, with core levels and field gradients, in VASP (169 atoms): 775 s on 16 vCPUs (AMD EPYC).", "HSE06 ground state, with core levels and field gradients, in VASP (169 atoms): 4,039 s on 16 vCPUs (AMD EPYC)."]}